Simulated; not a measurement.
{"formula": "Ge", "space_group": "P6_3/mmc", "property": "surface energy and work function", "of": {"face": "(1 0 -1 0)", "termination": "Ge, with Ge at 1.15 Å beneath it as cut"}, "method": {"name": "r²SCAN on a slab", "program": "dft", "known_error": "In our r²SCAN tests, work functions were 0.2 eV too low on average and up to 0.7 (37 faces of 16 crystals), and five elements' mean surface energies within 21% of measurement; compounds' are untested."}, "notes": ["The surface stress is rough: in our test on one face of a metal, it went from 0.8 to 1.9 N/m with the mesh and the thickness.", "The cut breaks 7.6 Ge–Ge (2.45 Å) bonds per nm², for the two new faces together.", "The slab is bare and stoichiometric. A learned potential (PET-OMat) chose its cut and starting positions, from which r²SCAN relaxed it. A reconstruction may have been missed, and no other thickness was tried."], "caution": "The crystal's structure or ground state is in some doubt; see the notes after the results.", "values": {"surface_energy_J_per_m2": 0.96, "work_function_eV": 4.58, "tensile_surface_stress_averaged_over_directions_N_per_m": 0.1, "outer_atoms_move_out_from_slab_middle_A": {"Ge": {"least": -0.51, "greatest": 0.24}}}, "measured": ["Measured on Ge (Fd-3m): surface energy 1.06 J/m² ({111} implied).", "Measured on Ge (Fd-3m): work function 4.8 eV (in vacuum).", "Measured on Ge (Fd-3m): work function 4.62 eV (approximate, photoelectric threshold).", "Measured on Ge (Fd-3m): work function 4.83 eV (contact potential difference)."], "structure": {"cell": {"a": 3.996, "c": 6.603}, "sites": [["Ge", "4f", "1/3", "2/3", 0.063]], "relaxed_in": "r²SCAN", "starting_structure": "a calculated one from the Materials Project", "slab": {"atoms": 20, "thickness_A": 17.3, "surface_cell": {"a": 4.0, "b": 6.6, "gamma": 90.0}}}, "ground_state": {"method": "r²SCAN", "program": "dft", "energy_above_hull_meV_per_atom": 16, "magnetic_order": "none"}, "notes_on_the_results": {"notes": ["The remaining notes are on the crystal's structure and ground state.", "Another structure of this formula, a measured one (COD 9011999) in space group Fd-3m, lies 15 meV per atom below the crystal.", "In r²SCAN, a gap as narrow as this crystal's is often half the real one, or less."]}, "run_times": {"this_property": ["The learned potential PET-OMat, first guess at the structure, which DFT may not use (4 atoms): 10 s on 4 vCPUs (AMD EPYC).", "The learned potential PET-OMat, screening and relaxations of candidate slabs, 3 runs (at most 112 atoms): from 28 s (1 face) to 4.0 min (12 faces) on 16 vCPUs (AMD EPYC), summing to 5.2 min.", "r²SCAN relaxation in a fixed cell, 4 runs (cell with vacuum): from 26 s (20 atoms, 60 k-points, 7 steps) to 3.3 min (40 atoms, 25 k-points, 12 steps) on 16 vCPUs (AMD EPYC), summing to 5.2 min.", "r²SCAN relaxation in a fixed cell (8 atoms, 100 k-points, cell with vacuum, 4 steps): 12 s on 4 vCPUs (AMD EPYC).", "r²SCAN single point, 5 runs: from 20 s (8 atoms, 1,078 k-points) to 2.1 min (40 atoms, 49 k-points, cell with vacuum) on 16 vCPUs (AMD EPYC), summing to 4.2 min.", "r²SCAN single point, 4 runs: from 9 s (4 atoms, 1,960 k-points) to 42 s (4 atoms, 2,156 k-points) on 4 vCPUs (AMD EPYC), summing to 94 s.", "Together these used 4.0 vCPU-hours.", "These runs were for 5 cuts of its faces together."]}}